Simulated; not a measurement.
{"title": "On LaCl₃(10-10), one La atom takes 2 CO", "sort": "ligand addition", "process": "A model of a step in thermal atomic layer etching. Materials and reagents are varied systematically, so this pair needn't be a known or workable etch.", "surface": "LaCl₃(10-10). The reacting atom is one of the top La atoms, chosen for its low coordination. It starts with 8 Cl as neighbours, of which no Cl is terminal.", "notation": "Each energy is that of its equation's right side less the left, so it's negative where energy is released. What isn't in square brackets is a gas.", "series": [{"series": "On chlorides, heavier halides and chlorinated surfaces, a metal atom takes 2 CO", "what_changes": "the surface", "here": "LaCl₃(10-10)"}, {"series": "On LaCl₃(10-10), one La atom takes 2 of a neutral base", "what_changes": "the ligand", "here": "CO"}, {"series": "On LaCl₃(10-10), one La atom takes one CO after another", "what_changes": "their number", "here": 2}], "method": {"slab": "The slab was cut from the crystal, at r²SCAN+rVV10's lattice, as a stoichiometric and nonpolar one whose ending the learned potential PET-MAD chose. Both its sides were relaxed in r²SCAN+rVV10 before its lowest atoms were held. For this record DFT relaxed all but the 24 held atoms of the slab's 96 (La₂₄Cl₇₂), in a periodic cell of 14.92 by 15.09 Å at 60° (1.96 nm²) that is 32.5 Å high.", "dft": "Plane-wave PAW DFT in our DFT code, with a cutoff of 570 eV (around which the plane waves fade out), the Γ point alone, Gaussian smearing of 0.02 eV and a dipole correction. Each gas is one molecule in a box, at the same cutoff. Structures were converged on r²SCAN+rVV10's own forces, to 0.03 eV/Å unless a doubt says otherwise, by our optimiser, in which a learned potential only chooses the next point. Each energy is then a single point with a search for lower electronic states, magnetic ones included. The values in HSE06-D3(BJ), rev-vdW-DF2, RPBE and ωB97M-V are such single points on r²SCAN+rVV10's structures, and not those methods' own minima or saddles. RPBE has no dispersion term, so can put a state that dispersion binds, as it does a large adsorbed molecule, far too high.", "search": "Each changed surface was searched with the potential PET-MAD-S 1.6, learned from r²SCAN without spin, with D3(BJ) added, in 144 to 480 relaxations from random starts, short hot dynamics, ligands placed anew and hops of anions. Only forms in which every ligand is whole and bonded to the reacting atom, and no other metal atom has moved by over 1.6 Å, were counted. Those counts include a deeper search, from new starts and with more moves of anions, for the surface with 2 CO on its La atom and the surface without its La atom and 3 Cl. The vacancy was also searched without the limit on moves, which gained 0.1 eV at most. Molecules' shapes and spins were searched with the learned potential OrbMol-v2. DFT relaxed the lowest one or few of each, and its own lowest is given. A lower form may exist.", "crystal": "The bulk crystal is LaCl₃ in the space group P6_3/m, relaxed in r²SCAN+rVV10, with a 4×4×5 mesh of k-points."}, "known_errors": ["This sort of step hasn't been checked against measurements on surfaces.", "A search with twice the effort and another seed led DFT to a form of one of the changed surfaces over 0.1 eV lower in 11 of 46 repeated cases (by up to 1.33 eV). Those repeats were made without any deeper search. On halides, slabs with 1.5 to 2.1 times the atoms changed 12 cases' energies by 0.076 eV on average (2.1% of their mean size), and by at most 0.22. VASP, on the same structures and where it found the same total moments, changed 26 cases' energies by 0.035 eV on average (1.3% of their mean size), and by at most 0.18. A finer k-mesh changed 24 cases' energies by 0.007 eV on average (0.2% of their mean size), and by at most 0.08.", "With two or more ligands on the atom, one search alone can miss a far lower form. ", "Molecules and crystals passed our check of the changes between like cases, against measured or tabulated enthalpies, which include the vibrations that these energies lack. r²SCAN+rVV10's mean errors, with their shares of the enthalpies' mean size, were 0.17 eV (5%) for 19 sublimations of halides, 0.10 eV (9%) for 13 gaseous dimers and adducts, 0.31 eV (33%) for 9 gas reactions that each exchange two to four F for Cl (half of it from InF₃ alone) and 0.33 eV (35%) for 4 reactions that form gaseous acetylacetonates. In the first two groups its values mostly lie above the enthalpies. On r²SCAN+rVV10's structures the four shares were 4, 8, 50 and 52% in HSE06-D3(BJ); 11, 10, 39 and 46% in rev-vdW-DF2; 43, 42, 41 and 53% in RPBE; 4, 5, 35 and 24% in ωB97M-V.", "Energies are electronic ones, extrapolated to no smearing, with no zero-point, thermal or entropy terms and no spin–orbit coupling. They hold for this slab and coverage, and the slab's size wasn't varied for this case.", "These are differences between minima. No barrier was calculated, nor any decomposition of the ligands, and each gas is the one written molecule, though some would condense or form larger ones."], "values": [{"quantity": "energy to take up the last ligand", "definition": "[the surface with 1 CO on its La atom] + CO → [the surface with 2 CO on its La atom]", "eV": {"r²SCAN+rVV10": -0.1, "HSE06-D3(BJ)": -0.07, "rev-vdW-DF2": -0.07, "RPBE": 0.26, "ωB97M-V": -0.02}, "agreement": "The 4 methods with dispersion agree on the sign, and span 0.08 eV. RPBE, without dispersion, has the opposite sign to r²SCAN+rVV10."}, {"quantity": "energy for the atom to leave with its ligands", "definition": "[the surface with 2 CO on its La atom] → [the surface without its La atom and 3 Cl] + LaCl₃(CO)₂", "eV": {"r²SCAN+rVV10": 4.6, "HSE06-D3(BJ)": 4.75, "rev-vdW-DF2": 4.15, "RPBE": 1.51, "ωB97M-V": 5.07}, "agreement": "The 4 methods with dispersion agree on the sign, and span 0.92 eV, or 20% of r²SCAN+rVV10's value. RPBE, without dispersion, has the same sign as r²SCAN+rVV10."}, {"quantity": "energy for the atom to leave as its plain halide", "definition": "[the starting surface] → [the surface without its La atom and 3 Cl] + LaCl₃", "eV": {"r²SCAN+rVV10": 4.93, "HSE06-D3(BJ)": 5.1, "rev-vdW-DF2": 4.51, "RPBE": 2.21, "ωB97M-V": 5.44}, "agreement": "The 4 methods with dispersion agree on the sign, and span 0.93 eV, or 19% of r²SCAN+rVV10's value. RPBE, without dispersion, has the same sign as r²SCAN+rVV10."}, {"quantity": "energy of the whole removal from this site", "definition": "[the starting surface] + 2 CO → [the surface without its La atom and 3 Cl] + LaCl₃(CO)₂", "eV": {"r²SCAN+rVV10": 3.99, "HSE06-D3(BJ)": 4.18, "rev-vdW-DF2": 3.61, "RPBE": 1.63, "ωB97M-V": 4.55}, "agreement": "The 4 methods with dispersion agree on the sign, and span 0.94 eV, or 24% of r²SCAN+rVV10's value. RPBE, without dispersion, has the same sign as r²SCAN+rVV10."}, {"quantity": "energy of the whole removal from the bulk crystal", "definition": "[one La atom's share of the bulk crystal] + 2 CO → LaCl₃(CO)₂", "eV": {"r²SCAN+rVV10": 2.55, "HSE06-D3(BJ)": 2.74, "rev-vdW-DF2": 2.29, "RPBE": 0.92, "ωB97M-V": 2.9}, "agreement": "The 4 methods with dispersion agree on the sign, and span 0.61 eV, or 24% of r²SCAN+rVV10's value. RPBE, without dispersion, has the same sign as r²SCAN+rVV10."}], "notes": ["In the search for the surface with 2 CO on its La atom, the learned potential met a form 0.41 eV below its own lowest, in which a ligand was no longer bonded to the reacting atom, and which DFT didn't calculate. That form was passed over, so the state may be metastable."], "states": {"about": "All of these are r²SCAN+rVV10's, unless a key names another method. An atom's number is its place in the cell, and a bonded neighbour is any atom within about 1.3 times the sum of the covalent radii. A slab's gap and edges are those of the whole thin slab at its k-points, surface states and underside included, so they aren't the material's own. Where a molecule has no bound empty level, its LUMO is a state of its box. The dipole is the whole cell's, and is positive where its positive end is on top. Numbers differ from state to state. Positions are those of the reacting atom, its ligands and their bonded neighbours, or of the atoms around a vacancy, with the vacuum along +z.", "each": [{"state": "the starting surface", "formula": "La₂₄Cl₇₂", "bonded_neighbours_Å": {"La22": "8 Cl at 2.87 to 3.00"}, "bonds_that_tie_it_to_the_surface_Å": {"La22": [2.87, 2.87, 2.89, 2.93, 2.95, 2.95, 3.0, 3.0]}, "bader_charges_e": {"La22": 2.14}, "gap_eV": {"r²SCAN+rVV10": 4.34, "HSE06-D3(BJ)": 5.71}, "band_edges_from_the_vacuum_eV": {"r²SCAN+rVV10": {"highest_filled": -8.01, "lowest_empty": -3.68}, "HSE06-D3(BJ)": {"highest_filled": -8.57, "lowest_empty": -2.87}}, "dipole_e_Å": -0.01, "positions_Å": "La22 11.19 1.09 16.20; Cl56 10.42 -1.09 14.37; Cl57 13.23 -1.09 16.48; Cl65 12.98 1.09 13.88; Cl75 10.42 3.28 14.37; Cl76 13.23 3.28 16.48; Cl77 8.31 1.09 15.90; Cl85 10.32 -1.09 17.85; Cl89 10.31 3.28 17.85"}, {"state": "the surface with 1 CO on its La atom", "formula": "La₂₄COCl₇₂", "bonded_neighbours_Å": {"La22": "C97 2.83, 8 Cl at 2.90 to 3.03"}, "bonds_that_tie_it_to_the_surface_Å": {"La22": [2.9, 2.9, 2.91, 2.95, 2.98, 2.98, 3.03, 3.03]}, "ligands'_bonds_to_metal_atoms_Å": ["CO: C97–La22 2.83"], "rise_from_its_starting_place_Å": 0.06, "bader_charges_e": {"La22": 2.14, "C97": 1.17, "sum over the ligands": 0.01}, "gap_eV": {"r²SCAN+rVV10": 4.33, "HSE06-D3(BJ)": 5.64}, "dipole_e_Å": 0.12}, {"state": "the surface with 2 CO on its La atom", "formula": "La₂₄C₂O₂Cl₇₂", "bonded_neighbours_Å": {"La22": "C99 2.84, C97 2.87, 8 Cl at 2.89 to 3.08"}, "bonds_that_tie_it_to_the_surface_Å": {"La22": [2.89, 2.99, 2.99, 3.05, 3.05, 3.05, 3.05, 3.08]}, "ligands'_bonds_to_metal_atoms_Å": ["CO: C97–La22 2.87", "CO: C99–La22 2.84"], "rise_from_its_starting_place_Å": 0.25, "bader_charges_e": {"La22": 2.16, "C97": 1.16, "C99": 1.17, "sum over the ligands": 0.0}, "gap_eV": {"r²SCAN+rVV10": 3.97, "HSE06-D3(BJ)": 5.22}, "band_edges_from_the_vacuum_eV": {"r²SCAN+rVV10": {"highest_filled": -7.83, "lowest_empty": -3.85}, "HSE06-D3(BJ)": {"highest_filled": -8.39, "lowest_empty": -3.17}}, "dipole_e_Å": 0.2, "positions_Å": "La22 11.12 1.09 16.46; Cl56 10.40 -1.05 14.50; Cl57 13.21 -1.13 16.49; Cl65 12.95 1.09 13.98; Cl75 10.40 3.23 14.50; Cl76 13.21 3.31 16.49; Cl77 8.27 1.09 15.99; Cl85 10.38 -1.44 17.98; Cl89 10.38 3.63 17.98; C97 9.50 1.09 18.82; O98 8.79 1.09 19.70; C99 12.71 1.09 18.80; O100 13.39 1.09 19.69"}, {"state": "CO", "formula": "CO", "bader_charges_e": {"C1": 1.21}}, {"state": "the surface without its La atom and 3 Cl", "formula": "La₂₃Cl₆₉", "other_starts_relaxed_by_dft_lie_higher_by_eV": [0.01, 0.19, 0.56], "bonded_neighbours_Å": {"Cl55": "La13 2.77, La14 2.88", "Cl73": "La21 2.77, La20 2.88", "Cl63": "La17 2.80, La16 2.80", "Cl85": "La20 2.76, La16 2.98", "Cl81": "La14 2.76, La17 2.98", "La14": "Cl81 2.76, Cl54 2.85, Cl55 2.88, Cl59 2.89, Cl82 2.90, Cl56 2.90, Cl76 2.94", "La20": "Cl85 2.76, Cl61 2.85, Cl73 2.88, Cl84 2.89, Cl68 2.89, Cl70 2.90, Cl69 2.93", "La16": "9 Cl at 2.80 to 3.09"}, "gap_eV": {"r²SCAN+rVV10": 4.16, "HSE06-D3(BJ)": 5.48}, "dipole_e_Å": 0.16, "positions_Å": "La14 18.58 9.74 15.98; La16 22.20 16.32 14.21; La20 18.58 18.67 15.98; Cl55 17.50 12.23 15.02; Cl63 20.38 14.20 14.05; Cl73 17.50 16.18 15.02; Cl81 20.50 11.62 16.61; Cl85 20.50 16.79 16.61"}, {"state": "LaCl₃(CO)₂", "formula": "LaC₂O₂Cl₃", "other_starts_relaxed_by_dft_lie_higher_by_eV": [0.05], "bonded_neighbours_Å": {"La1": "Cl4 2.60, Cl3 2.61, Cl2 2.61, C5 2.87, C7 2.87"}, "bader_charges_e": {"La1": 2.06, "Cl2": -0.69, "Cl3": -0.69, "Cl4": -0.71, "C5": 1.17, "C7": 1.17}, "homo_lumo_gap_eV": {"r²SCAN+rVV10": 4.08, "HSE06-D3(BJ)": 5.16}, "positions_Å": "La1 9.21 9.95 9.79; Cl2 10.27 8.48 7.90; Cl3 6.65 9.61 10.19; Cl4 10.60 11.67 11.15; C5 8.06 11.08 7.42; O6 7.53 11.32 6.46; C7 9.09 7.30 10.92; O8 8.92 6.23 11.17"}, {"state": "LaCl₃", "formula": "LaCl₃", "bonded_neighbours_Å": {"La1": "Cl3 2.58, Cl4 2.58, Cl2 2.58"}, "bader_charges_e": {"La1": 2.07, "Cl4": -0.69}}]}, "run_times": ["r²SCAN+rVV10 relaxation in our DFT code, with the learned potential PET-MAD choosing the steps, 11 runs (92 to 100 atoms): 38 to 148 s each on 16 vCPUs (AMD EPYC, Intel Xeon).", "r²SCAN+rVV10 single point in our DFT code, with a search for lower electronic states, 11 runs (92 to 100 atoms): 76 to 458 s each on 16 vCPUs (AMD EPYC, Intel Xeon).", "search for low forms with the learned potential PET-MAD and D3(BJ), 7 runs (92 to 100 atoms): 651 to 2,361 s each on 16 vCPUs (AMD EPYC, Intel Xeon).", "search for low forms with the learned potential PET-MAD and D3(BJ) (96 atoms): 1,406 s on 32 vCPUs (AMD EPYC).", "rev-vdW-DF2 single point in our DFT code, with a search for lower electronic states, 5 runs (92 to 100 atoms): 58 to 633 s each on 16 vCPUs (AMD EPYC, Intel Xeon).", "RPBE single point in our DFT code, with a search for lower electronic states, 5 runs (92 to 100 atoms): 40 to 173 s each on 16 vCPUs (AMD EPYC, Intel Xeon).", "HSE06-D3(BJ) single point in our DFT code, with a search for lower electronic states, 3 runs (92 to 96 atoms): 18 to 22 s each on one H200.", "ωB97M-V single point in our DFT code, with a search for lower electronic states, 3 runs (96 to 100 atoms): 46 to 54 s each on one H100.", "HSE06-D3(BJ) single point in our DFT code, with a search for lower electronic states (98 atoms): 570 s on 16 vCPUs (Intel Xeon).", "a run of our DFT code that needed more memory (98 atoms): 1,351 s on 16 vCPUs (Intel Xeon).", "HSE06-D3(BJ) single point in our DFT code, with a search for lower electronic states (100 atoms): 22 s on one H100.", "search for a molecule's low forms with the learned potential OrbMol-v2, 3 runs (3 to 8 atoms): 7 to 22 s each on 8 vCPUs (AMD EPYC).", "r²SCAN+rVV10 relaxation of a molecule in our DFT code, with the learned potential OrbMol-v2 choosing the steps, 4 runs (2 to 8 atoms): 11 to 50 s each on 16 vCPUs (AMD EPYC).", "r²SCAN+rVV10 single point of a molecule in our DFT code, with a search for lower electronic states, 4 runs (2 to 8 atoms): 36 to 174 s each on 8 vCPUs (AMD EPYC, Intel Xeon).", "rev-vdW-DF2 single point of a molecule in our DFT code, with a search for lower electronic states, 3 runs (2 to 8 atoms): 18 to 117 s each on 8 vCPUs (AMD EPYC, Intel Xeon).", "RPBE single point of a molecule in our DFT code, with a search for lower electronic states, 3 runs (2 to 8 atoms): 11 to 62 s each on 8 vCPUs (AMD EPYC, Intel Xeon).", "HSE06-D3(BJ) single point of a molecule in our DFT code, with a search for lower electronic states, 2 runs (2 to 4 atoms): 18 to 31 s each on 8 vCPUs (AMD EPYC).", "ωB97M-V single point of a molecule in our DFT code, with a search for lower electronic states, 2 runs (2 to 4 atoms): 78 to 92 s each on 8 vCPUs (AMD EPYC).", "ωB97M-V single point in our DFT code, with a search for lower electronic states, 2 runs (92 atoms): 45 to 48 s each on one H200.", "HSE06-D3(BJ) single point of a molecule in our DFT code, with a search for lower electronic states (8 atoms): 81 s on 16 vCPUs (Intel Xeon).", "ωB97M-V single point of a molecule in our DFT code, with a search for lower electronic states (8 atoms): 254 s on 16 vCPUs (Intel Xeon).", "r²SCAN+rVV10 single point of the bulk crystal in our DFT code, with a search for lower electronic states (8 atoms): 7 s on 16 vCPUs (AMD EPYC).", "rev-vdW-DF2 single point of the bulk crystal in our DFT code, with a search for lower electronic states (8 atoms): 5 s on 16 vCPUs (AMD EPYC).", "RPBE single point of the bulk crystal in our DFT code, with a search for lower electronic states (8 atoms): 5 s on 16 vCPUs (AMD EPYC).", "HSE06-D3(BJ) single point of the bulk crystal in our DFT code, with a search for lower electronic states (8 atoms): 97 s on 16 vCPUs (AMD EPYC).", "ωB97M-V single point of the bulk crystal in our DFT code, with a search for lower electronic states (8 atoms): 18 s on one H200."]}